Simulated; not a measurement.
{"formula": "Li2PaWO6", "space_group": "P-1", "property": "Bader charges", "method": {"name": "r²SCAN, with Bader's analysis of the density", "program": "our DFT code", "known_error": "In our tests on over 100 crystals, our DFT code's and VASP's mean charges of an element differed by 0.01 e in the median, and by about 0.3 e at most, in perchlorates, where our DFT code's match a calculation with all the electrons."}, "notes": ["A Bader charge is not an oxidation state: in a salt it's usually smaller, and in an alloy it also counts how the atoms share the space.", "Our own script averages the atoms' charges, and gives any maximum of the density on a bond between two like atoms of a non-metal or metalloid to those atoms.", "Electrons between the atoms, as in an electride, count as an atom's unless the density has a maximum there.", "The values leave out spin–orbit coupling.", "The remaining notes are on the crystal's structure and ground state.", "Few compounds of Pa have been made, so a missing competing phase is likelier than usual.", "Without a U, r²SCAN can turn an insulating oxide or halide with moments into a metal.", "The magnetic orders were compared without spin–orbit coupling, which is strong on W, and can change which is lowest.", "r²SCAN can give a metal moments that are too large, or that the real one lacks, and can choose the wrong order."], "values": {"mean_charges_e": {"Li": 0.9, "Pa": 2.98, "W": 2.88, "O": -1.28}, "mean_basin_volumes_Å3": {"Li": 3.0, "Pa": 16.1, "W": 9.5, "O": 14.2}}, "structure": {"cell": {"a": 5.155, "b": 5.185, "c": 5.842, "alpha": 64.39, "beta": 63.99, "gamma": 60.32}, "sites": [["Li", "2i", 0.2102, 0.197, 0.3852], ["Pa", "1a", 0, 0, 0], ["W", "1h", 0.5, 0.5, 0.5], ["O", "2i", 0.1232, 0.7597, 0.7217], ["O", "2i", 0.2616, 0.5902, 0.2812], ["O", "2i", 0.3924, 0.1297, 0.7259]], "relaxed_in": "r²SCAN", "starting_structure": "a calculated one from the Alexandria database"}, "ground_state": {"method": "r²SCAN", "program": "our DFT code", "energy_above_hull_meV_per_atom": 103, "magnetic_order": "ferromagnetic"}, "run_times": {"this_property": ["Our DFT code, r²SCAN single point with Bader charges (10 atoms, 1,152 k-points, spin-polarised): 2.0 min on 16 vCPUs (Intel Xeon)."]}}